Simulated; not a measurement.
{"series": "Knocking atoms off bare Al(111), then modified (added Br: 12 in the cell, or 14.5 per nm²), along the normal", "what_changes": "the kicked atoms", "about": "These values are gathered from the members' own records, and the series may have further members that aren't given here. A pair of members is compared in the methods that have both. The methods disagree on it if two put it in opposite orders, each by more than any stated margin, and it's otherwise too close to tell if one is within that margin. Signs are counted likewise. A percentage is null where the mean size is within the margin. Agreement between methods doesn't show that they're right.", "quantities": [{"quantity": "the least kick that takes it off, in eV", "methods_and_checks": ["Molecular dynamics in r²SCAN in VASP, on few k-points, with each threshold found to within 3%. Where surfaces are compared, each has one site, chosen for its few bonds to the host, and beside a foreign atom if any is. It needn't be the easiest site. A group's atoms all get the same velocity, and the threshold for a recoil of just one of them could be quite different. A sample was searched again in other functionals. Three thresholds in r²SCAN were checked against electron-beam damage. A threshold's largest part is the energy to free an atom, which was checked by 24 elements' cohesive energies, without zero-point or spin–orbit terms. In r²SCAN those are a mean of 0.36 eV (6%) off, and the differences between elements 0.51 eV (25%), of which 94% have the right sign. The three thresholds meet the marks that were set beforehand, but those differences miss theirs, of 20%, so a comparison between elemental solids is rough."], "members": [{"member": "AlBr₃ from atom 63, with 1 bond to Br", "note": "Its own record lists doubts.", "r²SCAN": 0.396}, {"member": "Br from atom 61, with 1 bond to Al", "note": "Its own record lists doubts.", "r²SCAN": 6.04}]}, {"quantity": "the frozen removal energy, in eV", "methods_and_checks": ["In VASP, on few k-points. The energy to take the kicked atoms far away with every atom frozen, theirs and the slab's, as single points on the r²SCAN structure. The slab and the free atoms are each neutral, and each the lowest that a few starting spins led to. The other methods start from r²SCAN's electronic states, and only rVV10 has long-range dispersion. Nothing relaxes, so it's more than a desorption energy. It can't be measured."], "members": [{"member": "AlBr₃ from atom 63, with 1 bond to Br", "note": "Its own record lists doubts.", "r²SCAN": 1.02, "r²SCAN+rVV10": 1.49, "PBEsol": 0.96, "RPBE": 0.09}, {"member": "Br from atom 61, with 1 bond to Al", "note": "Its own record lists doubts.", "r²SCAN": 4.21, "r²SCAN+rVV10": 4.33, "PBEsol": 4.25, "RPBE": 3.75}], "agreement": {"margin": 0.1, "all methods": {"on_each_member's_sign": {"agree": 1, "disagree": 0, "too_close_to_tell": 1}, "on_each_pair's_order": {"agree": 1, "disagree": 0}}, "r²SCAN+rVV10 against r²SCAN": {"on_each_member's_sign": {"agree": 2, "disagree": 0}, "on_each_pair's_order": {"agree": 1, "disagree": 0}, "mean_difference": 0.295, "mean_absolute_difference_as_percent_of_the_mean_size": 11.3, "mean_absolute_difference_in_changes_between_members_as_percent_of_their_mean_size": 11.0}, "PBEsol against r²SCAN": {"on_each_member's_sign": {"agree": 2, "disagree": 0}, "on_each_pair's_order": {"agree": 1, "disagree": 0}, "mean_difference": -0.01, "mean_absolute_difference_as_percent_of_the_mean_size": 1.9, "mean_absolute_difference_in_changes_between_members_as_percent_of_their_mean_size": 3.1}, "RPBE against r²SCAN": {"on_each_member's_sign": {"agree": 1, "disagree": 0, "too_close_to_tell": 1}, "on_each_pair's_order": {"agree": 1, "disagree": 0}, "mean_difference": -0.695, "mean_absolute_difference_as_percent_of_the_mean_size": 26.6, "mean_absolute_difference_in_changes_between_members_as_percent_of_their_mean_size": 14.7}}}]}